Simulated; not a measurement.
{"formula": "CsAsSe2", "space_group": "Pbca", "property": "point defect", "of": {"defect": "interstitial Cs"}, "method": {"name": "HSE06 supercell at one k-point, with the atoms held where r²SCAN+rVV10 left them after a search in PBEsol, and corrected for its size", "program": "VASP 6.6.1, with our DFT code for the band gap and the permittivities, and pydefect 0.10.1 for the correction"}, "notes": ["Charges from +1 to −1 were calculated, in a supercell of 64 atoms whose images lie 11.8 Å apart. There, at one mean-value k-point, away from Γ, VASP relaxed seven defect structures with PBEsol, and then, with r²SCAN+rVV10, the best at each charge that the defect held. A relaxation stops, often at its first step in the second functional, once it is predicted to gain under 4 meV more in the first or 8 meV in the second, and that gain is counted. One that runs out of steps may have up to 50 meV left. The size correction (after Kumagai and Oba) uses a static permittivity of 6.9 to 9.1 by axis.", "Only its likeliest places were calculated, so a lower one may have been missed. Only the nearest neighbours are listed, so longer bonds may be left out.", "The remaining notes are on the crystal's structure and ground state.", "A real form can lie above another if it is made at high pressure or temperature. DFT can also misrank two forms, as r²SCAN puts rutile above anatase, and hcp Co above bcc.", "The gap in r²SCAN+rVV10 is typically 20 to 30% too narrow, by our tests."], "caution": "Some of these results are doubtful; see the notes after them.", "values": {"host_band_gap_eV": 2.0, "stable_charges": [1, 0], "further_charges_may_be_stable": true, "transition_levels": [{"charges": "+1/0", "above_valence_band_eV": 1.35, "below_conduction_band_eV": 0.65}]}, "structure": {"cell": {"a": 6.806, "b": 9.651, "c": 16.533}, "sites": [["Cs", "8c", 0.1352, 0.1953, 0.0767], ["As", "8c", 0.2379, 0.0294, 0.2847], ["Se", "8c", 0.0155, 0.6323, 0.7153], ["Se", "8c", 0.1353, 0.029, 0.4184]], "relaxed_in": "r²SCAN+rVV10", "starting_structure": "a measured one from the Crystallography Open Database"}, "ground_state": {"method": "r²SCAN+rVV10", "program": "our DFT code", "energy_above_hull_meV_per_atom": 7, "magnetic_order": "none"}, "notes_on_the_results": {"notes": ["VASP then ran HSE06 on three of the defect's structures and on the perfect cell, with the atoms held. Those are the states that were stable in r²SCAN or might become so, and the hybrid hasn't tested any other charge. The valence-band top is the perfect cell's highest level, moved by r²SCAN's step from its k-point to the true top, and the gap of 2.0 eV is HSE06's by our DFT code.", "The study in r²SCAN has these doubts. A charge more negative than 0 would be unusual for this defect, and isn't counted. Whether a charge more negative than 0 is stable isn't known, since that turns on an energy that this method can't give. The hybrid ran only on its structures, so a level beside a charge of −1 isn't settled here either.", "As the Fermi level rises through the gap, the defect's charge seems to go from +1 to 0, then −1. (+1/0) lies 1.35 eV above the valence-band top and 0.65 eV below the conduction-band bottom. (0/−1) isn't settled, and came out 1.63 eV above the valence-band top and 0.38 eV below the conduction-band bottom.", "Counting from the valence-band top, the study from r²SCAN+rVV10's energies, in the same gap, has (+1/0) at 1.13 eV; (0/−1) at 1.51 eV. Not all of that study's levels are settled.", "At a charge of +1, it has 5 Se at 3.21 to 3.76 Å, 2 Cs at 3.46 to 3.60 Å and 1 As at 3.70 Å, and one Se atom has moved 1.5 Å away from it. At a charge of 0, with one unpaired electron and 53% of the atoms' spin on one As, it has 6 Se at 3.17 to 3.66 Å, 2 Cs at 3.45 to 3.61 Å and 2 As at 3.61 to 3.81 Å, and one Cs atom has moved 1.4 Å away from it. At a charge of −1, it has 5 Se at 3.24 to 3.56 Å, 3 Cs at 3.44 to 3.85 Å and 2 As at 3.64 to 3.77 Å, and one Cs atom has moved 1.3 Å away from it.", "At a charge of −1 the defect has more electrons than its kind usually holds. The extra electrons may be trapped on the host's atoms beside it, and no run shows whether they would be lower if trapped far away.", "The remaining notes are on the crystal's structure and ground state.", "The crystal lies 7 meV per atom above another structure of this formula, a measured one (COD 2208447) in space group P2_1/c."], "on_the_method": {"known_error": "This sort of defect wasn't checked systematically, but donors' levels deeper than 0.1 eV were 0.3 eV from measured ones on average, and anion vacancies' 0.5 eV."}}, "run_times": {"this_property": ["Our DFT code, r²SCAN single point (32 atoms, 12 k-points): 24 s on 4 vCPUs (AMD EPYC).", "Our DFT code, r²SCAN single point (32 atoms, 40 k-points): 21 s on 16 vCPUs (AMD EPYC).", "Our DFT code, r²SCAN single point with band energies, 3 runs (32 atoms): from 23 s (12 k-points, bands at 18 k-points) to 31 s (12 k-points, bands at 39 k-points) on 16 vCPUs, summing to 80 s.", "Our DFT code, HSE06 single point with band energies (32 atoms, 6 k-points, bands at 2 k-points): 4.2 min on 32 vCPUs (Intel Xeon).", "Our DFT code, r²SCAN DFPT Γ-point phonons, permittivity and Born charges with their ground state (32 atoms, 18 k-points, further k-points of its own for the field's response): 8.1 min on 16 vCPUs (Intel Xeon).", "pydefect, finite-size charge corrections, 9 runs: 2 to 4 s each on 4 vCPUs (AMD EPYC), summing to 26 s.", "Its runs, timed or not, include those on the perfect crystal, and the semilocal search for the defect's structures."]}}